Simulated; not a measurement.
{"formula": "Sr2InTeSe5", "space_group": "Cmc2_1", "property": "orbital make-up of the electronic states", "method": {"name": "r²SCAN+rVV10, with Löwdin's projections of the states", "program": "our DFT code", "known_error": "In our tests on 61 crystals, our DFT code and VASP agreed within 0.05 eV on a centre and 1 point on a share nine times in ten, but another choice of orbitals often changes a share by 10 to 60% of itself, and typically moves a centre by 0.1 eV, or by 0.3 for an early metal's d and 0.7 for a metal's p."}, "notes": ["Our DFT code projects the states on free atoms' orbitals, made orthogonal by Löwdin's method, and our own script averages over energy, so counts and shares are approximate.", "A shell's centre is the mean energy of the middle 80% of its filled states, over all its element's atoms, and its marks are the means around their 10% and 90% points. Its count includes its share of the bonds, so a formally empty shell has one too.", "Energies are from the Fermi level, and states are counted down to −17 eV. A shell may have gaps between its marks, so its centre is a mean and needn't be a level. Weight in a distant band can pull a mark far out, and the centre too.", "Densities of states are of both spins, and are converged to about 5%, except beside narrow peaks and in dips. Those at the Fermi level are averaged over about 0.1 eV, so beside a steep edge they take in its tail.", "The rest of the states lies in shells that aren't named, such as most elements' outer s, or in no orbital, as between the atoms. Most metals' empty p shells aren't projected on, so their neighbours' counts and shares take in part of that weight.", "The empty d shell of Sr is projected on for the shares, and not for the counts.", "The d shell of Sr is wide enough to take in part of the neighbours' states, so its weight at the Fermi level can be too high.", "These states are calculated without spin–orbit coupling, which would split In 5p, Se 4p and Te 5p."], "values": {"filled_shells": {"In 5s": {"electrons_per_atom": 1.0, "centre_eV": -6.91, "lower_mark_eV": -13.4, "upper_mark_eV": -4.4}, "In 5p": {"electrons_per_atom": 1.7, "centre_eV": null, "lower_mark_eV": null, "upper_mark_eV": -2.3}, "Te 5s": {"electrons_per_atom": 1.9, "centre_eV": -12.04, "lower_mark_eV": -15.4, "upper_mark_eV": -4.7}, "Te 5p": {"electrons_per_atom": 3.4, "centre_eV": null, "lower_mark_eV": null, "upper_mark_eV": -1.1}, "Se 4p": {"electrons_per_atom": 4.8, "centre_eV": -3.01, "lower_mark_eV": -5.6, "upper_mark_eV": -1.7}}, "states_at_the_fermi_level_per_eV_per_atom": 0.057, "mean_states_per_eV_per_atom_in_ranges_from_the_fermi_level": {"−1.5 to 0 eV": 0.12, "−0.3 to 0 eV": 0.062, "0 to 0.3 eV": 0.054, "0 to 1.5 eV": 0.28}, "shares_at_the_fermi_level_percent": {"Te 5p": 43, "Se 4p": 38, "Sr 4d": 6, "Te 5s": 1, "In 5p": 1, "In 5s": 1, "the rest": 11}, "states_at_the_fermi_level_per_eV_per_atom_of_its_element": {"Sr 4d": 0.014, "In 5s": 0.003, "In 5p": 0.006, "Te 5s": 0.007, "Te 5p": 0.22, "Se 4p": 0.039}}, "structure": {"cell": {"a": 4.427, "b": 18.115, "c": 12.673}, "sites": [["Sr", "4a", 0, 0.1054, 0], ["Sr", "4a", 0, 0.1326, 0.3739], ["In", "4a", 0, 0.4349, 0.2505], ["Te", "4a", 0, 0.2201, 0.6514], ["Se", "4a", 0, 0.0473, 0.637], ["Se", "4a", 0, 0.2797, 0.0376], ["Se", "4a", 0, 0.3114, 0.3542], ["Se", "4a", 0, 0.3609, 0.6864], ["Se", "4a", 0, 0.4858, 0.9187]], "relaxed_in": "r²SCAN+rVV10", "starting_structure": "a calculated one from the Alexandria database"}, "ground_state": {"method": "r²SCAN+rVV10", "program": "our DFT code", "energy_above_hull_meV_per_atom": 75, "magnetic_order": "none"}, "notes_on_the_results": {"notes": ["Part of In 5p lies far down, among the s bands, which pull its lower mark down to −13.4 eV, and can pull its centre too, which comes out at −6.26 eV, so neither is given as a value.", "Part of Te 5p lies far down, among the s bands, which pull its lower mark down to −9.7 eV, and can pull its centre too, which comes out at −4.71 eV, so neither is given as a value.", "Within 1.5 eV of the Fermi level the density of states, per eV and atom and averaged over about 0.1 eV, is highest (0.76) at +1.25 eV. Within 1.5 eV of the Fermi level it is lowest (0.016) at −1.10 eV."]}, "run_times": {"this_property": ["Our DFT code, r²SCAN+rVV10 single point with density of states, 2 runs (18 atoms, 192 k-points, 1,350-point k-mesh for the density of states): 4.1 to 4.8 min each on 16 vCPUs (AMD EPYC).", "Of these, the runs added for the analysis of the shells (methods run: r²SCAN+rVV10) used 76 vCPU-minutes.", "Of these, the runs added for the analysis of the Fermi level (methods run: r²SCAN+rVV10) used 66 vCPU-minutes.", "A calculation may also rest on runs that weren't added for it."]}}